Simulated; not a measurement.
{"formula": "C3H5NO3", "space_group": "P2_1/c", "property": "band gap", "method": {"name": "HSE06, without phonons or spin–orbit coupling, but for the values that name the coupling", "program": "dft", "known_error": "In our tests on crystals of molecules or rare-gas atoms, HSE06's gap was 2 to 4.6 eV narrower than our G₀W₀'s and 3.8 narrower than one measured band gap, though 0.3 above one edge of absorption."}, "notes": ["HSE06's band edges were sought on its k-mesh, at points where the ground state's bands lie at or near their edges, and where its own levels pointed to a narrower gap. So a place that symmetry doesn't fix is usually taken from those bands, and is only rough.", "Coordinates of k are in the reciprocal axes of the conventional cell."], "values": {"band_gap_eV": 6.31, "gap_type": "indirect, but nearly direct", "valence_top_at": "near k = (0.05, 0, 0.24)", "conduction_bottom_at": "Γ", "least_direct_gap_eV": 6.34, "least_direct_gap_at": "near k = (0, 0, 0.11)", "band_gap_with_spin_orbit_eV": 6.31}, "structure": {"cell": {"a": 7.383, "b": 9.012, "c": 6.835, "beta": 116.94}, "sites": [["C", "4e", 0.0566, 0.1336, 0.1822], ["C", "4e", 0.161, 0.6644, 0.3728], ["C", "4e", 0.4128, 0.5831, 0.2647], ["H", "4e", 0.1546, 0.0322, 0.6957], ["H", "4e", 0.1753, 0.7215, 0.8284], ["H", "4e", 0.25, 0.6563, 0.5515], ["H", "4e", 0.2816, 0.213, 0.1401], ["H", "4e", 0.4582, 0.4984, 0.1804], ["O", "4e", 0.1352, 0.2406, 0.1138], ["O", "4e", 0.1468, 0.0211, 0.2739], ["O", "4e", 0.4804, 0.1939, 0.1463], ["N", "4e", 0.2358, 0.561, 0.2651]], "relaxed_in": "r²SCAN+rVV10", "starting_structure": "a measured one from the Crystallography Open Database"}, "ground_state": {"method": "r²SCAN+rVV10", "program": "dft", "energy_above_hull_meV_per_atom": 153, "band_gap_eV": 5.15, "magnetic_order": "none"}, "notes_on_the_results": {"notes": ["At their nearest, the two edges' k-points lie 0.28 Å⁻¹ apart.", "Spin–orbit coupling doesn't change the gap in r²SCAN on this structure, and so is taken not to change HSE06's.", "The remaining notes are on the crystal's structure and ground state.", "Its volume ends 7% smaller than in the measured structure from which it began. The calculation leaves out thermal and zero-point expansion."]}, "run_times": {"this_property": ["HSE06 single point with band energies (48 atoms, 20 k-points, bands at 8 k-points): 24 s on 16 vCPUs (AMD EPYC).", "r²SCAN single point (48 atoms, 24 k-points): 14 s on 4 vCPUs (AMD EPYC).", "r²SCAN single point (48 atoms, 90 k-points): 10 s on 16 vCPUs (AMD EPYC).", "r²SCAN single point with band energies, 3 runs (48 atoms, 24 k-points): from 7 s (bands at 10 k-points) to 14 s (bands at 71 k-points) on 16 vCPUs (AMD EPYC), summing to 31 s.", "r²SCAN+SOC single point with band energies (48 atoms, 24 k-points, with a search for the band edges over many further k-points): 15 s on 16 vCPUs (AMD EPYC).", "Together these used 22 vCPU-minutes.", "Of these, the runs added for a study of the band edges with spin–orbit coupling (methods run: r²SCAN, r²SCAN+SOC) used 16 vCPU-minutes.", "A calculation may also rest on runs that weren't added for it."]}}